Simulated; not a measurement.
{"material": "amorphous SiO₂/largely crystalline HfO₂ with an oxide layer of 75% In and 25% Mg", "family": "dipole layers between amorphous silica and largely crystalline hafnia", "design": {"dopant": "Mg", "codopant": "In", "share": 75}, "added_cations_1e14_per_cm2": {"In": 5.44, "Mg": 1.81}, "method": "Learned potentials made this structure. NEP89 quenched the two films, and PET-MAD relaxed them, and then, with every mass set to 25 u, melted the middle of the stack at 5000 K, held it at 3200 K for 4.5 ps, cooled it to 1400 K in 9 ps and then to 100 K, and relaxed it. r²SCAN at 500 eV (PAW, Γ point, dipole correction) then relaxed it for up to 12 steps, towards 0.12 eV/Å. Atoms tagged 0 stayed where the potentials put them, and those tagged 2 moved as one body. The undoped stacks' and crystalline oxides' values were calculated beforehand in the DFT code, with the same PAW files. A threshold shift is the vacuum step of a blank, which is the same stack with a layer of HfO₂, less this stack's.", "check_against_measurements": "This method missed its check: for six elements, differences between mean shifts were 0.32 V off, where 0.25 was allowed and predicting no change gives 0.44. That supports a large change's direction, and not its size. The other quantities are unchecked. No measured shift was compared for In.", "limits": "There is no silicon channel, gate metal or fixed charge, and the layer was put at the interface by hand. The potentials have no explicit long-range electrostatics. PET-MAD's energies favour large dipoles more than r²SCAN's do, so it probably exaggerates differences between layers. The slab's free faces can set its gap. The melt's height is fixed by an assumed volume for each oxide, which the added thickness mostly repeats.", "note": "This is one small glass. Its step scatters from glass to glass by 0.6 to 1.2 V, depending on the layer, so only the mean of many is a prediction. A state's shares are as the DFT code divides it among the atoms, and another division would give other shares.", "zero_of_the_shifts": "The blank only adds HfO₂ to HfO₂, which should shift nothing, yet its vacuum step lies 0.26 ± 0.05 V from that of the stack with no layer, for an unknown cause. So the zero of these shifts is unsure by about that much, and those from the blank were mostly more negative than the measured ones.", "threshold_shift_of_all_cells_V": {"mean": -0.276, "standard_error": 0.065, "cells": 128, "mean_from_the_stack_with_no_layer": -0.012}, "r2SCAN": {"vacuum_step_hafnia_less_silica_eV": -1.086, "slab_gap_eV": 2.495, "highest_filled_state_shares": {"O": 0.95, "Si": 0.03, "Hf": 0.0, "In": 0.0, "Mg": 0.01}, "lowest_empty_state_shares": {"O": 0.54, "Si": 0.03, "Hf": 0.02, "In": 0.39, "Mg": 0.01}, "threshold_shift_V": -0.69, "largest_force_left_eV_per_angstrom": 0.098, "dopants": {"In": {"effective_coordination_number": 4.56, "oxygen_bond_angstrom": 2.119, "share_of_its_oxygens_on_Si": 0.42, "share_of_its_oxygens_on_Hf": 0.58}, "Mg": {"effective_coordination_number": 3.84, "oxygen_bond_angstrom": 2.014, "share_of_its_oxygens_on_Si": 0.75, "share_of_its_oxygens_on_Hf": 0.38}}, "Si_O_Si_bridges": 41, "oxygens_on_one_Si": 14, "O_O_bonds": 0}, "structure_from_the_learned_potentials": {"cell_angstrom": [10.5, 10.5, 29.0], "elements": "O O Si O Si Si Si O O O O Si O O O O O O O Si O Si O Si O Si Si O O Si O Si O O O O O Si O O Si O Si Si O O Si O O O O Si Si O O O Si O Si O O O O O O O O Si O Si Si O O O O O Hf O O Hf Hf Hf O O Hf O O O O O Hf O O Hf Hf Hf Hf O O O O O Hf O Hf O O O Hf O O O O O O O Hf Hf Hf Hf Hf O Hf Hf O O O O O O Hf O O Hf O O O Hf O O Hf O O O In In O O O In O O O In Mg O O In O In O Mg O", "tags": "1010111001001001011010101001001001000011101110100000010011100111011000101121211111112112222112121211112112212112222211111121211111112111122111111111111111111111111", "positions_angstrom": [[3.485, 1.289, 9.996], [4.858, 1.587, 7.625], [4.993, 6.881, 9.527], [4.294, 5.002, 6.703], [0.094, 3.528, 11.248], [2.825, 2.175, 11.177], [10.427, 8.305, 13.24], [9.667, 4.363, 6.108], [8.791, 8.791, 8.251], [1.367, 2.707, 10.658], [9.619, 6.216, 7.771], [8.195, 3.984, 6.728], [4.51, 5.722, 10.56], [8.882, 0.385, 5.156], [7.023, 5.058, 6.372], [9.175, 3.189, 10.596], [2.601, 3.229, 5.892], [3.167, 7.957, 15.278], [8.435, 1.096, 12.161], [2.325, 1.642, 5.992], [5.704, 4.662, 12.722], [7.65, 1.052, 6.002], [6.769, 4.288, 17.886], [9.894, 7.629, 8.507], [6.215, 7.532, 12.861], [5.708, 5.776, 6.96], [1.197, 8.036, 6.232], [0.396, 5.155, 11.158], [0.794, 8.129, 7.829], [0.125, 5.529, 6.677], [3.305, 6.088, 13.477], [8.999, 10.402, 8.257], [2.305, 1.253, 7.596], [5.498, 10.028, 12.413], [0.942, 1.291, 5.25], [7.701, 0.554, 7.554], [5.988, 5.991, 8.548], [3.509, 1.893, 8.502], [7.704, 9.156, 11.32], [5.558, 8.142, 10.35], [5.157, 4.397, 11.238], [0.524, 9.231, 5.379], [6.207, 8.654, 11.78], [2.323, 7.16, 14.177], [0.198, 3.36, 12.846], [8.339, 3.732, 8.325], [2.812, 2.844, 15.811], [3.242, 3.494, 8.512], [4.696, 9.592, 7.068], [5.389, 7.23, 6.298], [7.774, 2.646, 5.949], [4.857, 0.524, 6.367], [4.173, 8.086, 6.976], [8.377, 5.601, 10.489], [3.883, 7.493, 8.47], [3.593, 0.827, 5.383], [8.0, 4.098, 9.9], [1.571, 8.214, 13.147], [9.714, 6.311, 11.1], [1.544, 5.079, 7.337], [6.196, 0.616, 5.469], [10.073, 9.638, 12.356], [2.525, 1.248, 12.522], [10.151, 7.473, 10.083], [0.556, 6.672, 5.611], [9.284, 0.211, 9.842], [3.842, 3.403, 11.452], [10.387, 0.167, 5.736], [2.803, 8.039, 6.115], [2.924, 4.26, 7.107], [8.866, 10.276, 11.372], [10.269, 0.291, 7.347], [5.051, 2.79, 20.441], [8.484, 0.894, 21.073], [6.078, 4.5, 22.02], [8.005, 0.766, 17.149], [1.804, 6.247, 22.997], [9.975, 6.38, 18.383], [5.076, 1.914, 17.697], [1.416, 6.361, 19.318], [6.791, 6.23, 17.03], [6.534, 9.535, 16.598], [8.86, 4.992, 16.614], [8.448, 7.957, 21.054], [9.489, 0.998, 22.775], [1.844, 3.468, 14.732], [0.445, 1.065, 19.589], [6.077, 1.0, 22.027], [8.275, 2.748, 23.121], [3.133, 7.998, 22.958], [6.966, 6.252, 21.402], [3.242, 4.328, 19.224], [2.313, 2.717, 17.337], [1.804, 9.744, 23.0], [4.063, 8.005, 21.117], [6.967, 2.749, 21.402], [1.549, 2.778, 19.231], [8.273, 6.242, 23.117], [7.544, 6.376, 19.22], [0.501, 4.451, 19.571], [9.679, 7.006, 12.564], [0.467, 8.095, 19.843], [9.491, 4.498, 22.762], [5.04, 10.446, 15.569], [5.828, 3.705, 14.424], [3.129, 0.996, 22.948], [0.052, 2.74, 22.058], [10.104, 8.336, 14.866], [6.967, 9.75, 21.405], [8.497, 4.654, 20.979], [5.017, 6.243, 20.603], [8.272, 9.744, 23.128], [0.051, 6.246, 22.061], [0.051, 9.744, 22.07], [6.076, 8.0, 22.029], [0.764, 4.493, 23.834], [4.068, 4.523, 21.152], [4.048, 0.989, 21.083], [8.894, 0.998, 19.022], [8.829, 4.493, 18.897], [4.829, 3.825, 17.989], [10.151, 1.257, 15.298], [9.489, 7.998, 22.77], [8.938, 8.076, 19.059], [3.131, 4.5, 22.946], [3.054, 7.864, 19.28], [2.276, 9.573, 17.411], [2.52, 9.749, 21.121], [4.889, 9.394, 17.88], [7.819, 2.698, 19.565], [3.71, 7.712, 17.268], [5.004, 9.752, 20.625], [0.764, 0.998, 23.844], [3.799, 0.472, 17.257], [7.65, 9.746, 19.398], [5.659, 7.762, 16.079], [2.522, 6.168, 21.132], [1.803, 2.745, 22.995], [0.762, 7.992, 23.842], [10.028, 9.693, 18.096], [1.48, 9.777, 19.223], [4.807, 5.992, 17.632], [9.795, 2.779, 18.021], [2.523, 2.723, 21.106], [7.052, 0.844, 13.588], [4.081, 0.306, 13.749], [1.081, 6.156, 14.617], [1.886, 6.552, 17.366], [7.627, 9.877, 14.91], [9.46, 9.936, 16.032], [7.531, 2.728, 14.664], [5.266, 1.971, 13.564], [2.864, 1.245, 15.364], [10.451, 6.374, 16.292], [5.223, 6.79, 14.237], [6.449, 3.804, 10.358], [6.359, 5.44, 15.246], [0.925, 1.708, 13.841], [4.239, 3.67, 15.875], [8.815, 2.723, 16.204], [3.025, 0.912, 19.22], [1.678, 4.787, 13.341], [8.014, 8.029, 17.133]]}, "structure_after_r2SCAN": {"cell_angstrom": [10.5, 10.5, 29.0], "elements": "O O Si O Si Si Si O O O O Si O O O O O O O Si O Si O Si O Si Si O O Si O Si O O O O O Si O O Si O Si Si O O Si O O O O Si Si O O O Si O Si O O O O O O O O Si O Si Si O O O O O Hf O O Hf Hf Hf O O Hf O O O O O Hf O O Hf Hf Hf Hf O O O O O Hf O Hf O O O Hf O O O O O O O Hf Hf Hf Hf Hf O Hf Hf O O O O O O Hf O O Hf O O O Hf O O Hf O O O In In O O O In O O O In Mg O O In O In O Mg O", "tags": "1010111001001001011010101001001001000011101110100000010011100111011000101121211111112112222112121211112112212112222211111121211111112111122111111111111111111111111", "positions_angstrom": [[3.474, 1.269, 9.978], [4.858, 1.587, 7.625], [4.976, 6.855, 9.518], [4.294, 5.002, 6.703], [0.008, 3.445, 11.213], [2.76, 2.128, 11.144], [10.438, 8.227, 13.189], [9.667, 4.363, 6.108], [8.791, 8.791, 8.251], [1.295, 2.639, 10.614], [9.619, 6.216, 7.771], [8.195, 3.984, 6.728], [4.45, 5.684, 10.507], [8.882, 0.385, 5.156], [7.023, 5.058, 6.372], [9.073, 3.124, 10.59], [2.601, 3.229, 5.892], [3.225, 7.753, 15.168], [8.473, 1.018, 12.192], [2.325, 1.642, 5.992], [5.686, 4.599, 12.636], [7.65, 1.052, 6.002], [6.755, 4.144, 17.787], [9.894, 7.629, 8.507], [6.201, 7.474, 12.842], [5.708, 5.776, 6.96], [1.197, 8.036, 6.232], [0.325, 5.07, 11.123], [0.794, 8.129, 7.829], [0.125, 5.529, 6.677], [3.256, 5.938, 13.34], [8.999, 10.402, 8.257], [2.305, 1.253, 7.596], [5.503, 9.966, 12.349], [0.942, 1.291, 5.25], [7.701, 0.554, 7.554], [5.988, 5.991, 8.548], [3.509, 1.893, 8.502], [7.726, 9.093, 11.306], [5.574, 8.093, 10.333], [5.082, 4.348, 11.176], [0.524, 9.231, 5.379], [6.224, 8.594, 11.758], [2.312, 7.013, 14.079], [0.119, 3.262, 12.802], [8.339, 3.732, 8.325], [2.783, 2.736, 15.708], [3.242, 3.494, 8.512], [4.696, 9.592, 7.068], [5.389, 7.23, 6.298], [7.774, 2.646, 5.949], [4.857, 0.524, 6.367], [4.173, 8.086, 6.976], [8.314, 5.553, 10.485], [3.883, 7.493, 8.47], [3.593, 0.827, 5.383], [7.93, 4.06, 9.885], [1.577, 8.11, 13.089], [9.666, 6.249, 11.076], [1.544, 5.079, 7.337], [6.196, 0.616, 5.469], [10.114, 9.568, 12.305], [2.473, 1.171, 12.46], [10.133, 7.416, 10.075], [0.556, 6.672, 5.611], [9.288, 0.194, 9.841], [3.748, 3.383, 11.425], [10.387, 0.167, 5.736], [2.803, 8.039, 6.115], [2.924, 4.26, 7.107], [8.882, 10.217, 11.366], [10.269, 0.291, 7.347], [5.037, 2.642, 20.353], [8.45, 0.759, 20.982], [6.053, 4.358, 21.926], [7.986, 0.648, 17.082], [1.778, 6.105, 22.903], [9.975, 6.227, 18.324], [5.026, 1.796, 17.582], [1.417, 6.218, 19.234], [6.804, 6.1, 16.932], [6.524, 9.42, 16.528], [8.827, 4.908, 16.527], [8.422, 7.811, 20.957], [9.463, 0.856, 22.681], [1.819, 3.344, 14.618], [0.425, 0.942, 19.507], [6.051, 0.858, 21.933], [8.249, 2.606, 23.027], [3.108, 7.856, 22.864], [6.941, 6.11, 21.308], [3.234, 4.191, 19.135], [2.27, 2.629, 17.23], [1.778, 9.602, 22.906], [4.047, 7.864, 21.03], [6.942, 2.607, 21.308], [1.545, 2.644, 19.142], [8.247, 6.1, 23.023], [7.533, 6.241, 19.114], [0.502, 4.31, 19.508], [9.652, 6.943, 12.535], [0.466, 7.958, 19.759], [9.465, 4.356, 22.668], [5.02, 10.312, 15.47], [5.792, 3.622, 14.323], [3.104, 0.854, 22.854], [0.027, 2.598, 21.964], [10.125, 8.259, 14.807], [6.942, 9.608, 21.311], [8.47, 4.522, 20.888], [5.004, 6.1, 20.506], [8.247, 9.602, 23.034], [0.026, 6.104, 21.967], [0.025, 9.602, 21.976], [6.051, 7.858, 21.935], [0.738, 4.351, 23.74], [4.052, 4.379, 21.067], [4.027, 0.846, 20.995], [8.882, 0.873, 18.945], [8.815, 4.365, 18.825], [4.806, 3.709, 17.875], [10.116, 1.172, 15.257], [9.463, 7.856, 22.676], [8.939, 7.939, 18.973], [3.106, 4.358, 22.852], [3.053, 7.721, 19.181], [2.248, 9.438, 17.305], [2.505, 9.608, 21.024], [4.865, 9.293, 17.786], [7.807, 2.57, 19.483], [3.716, 7.574, 17.182], [4.986, 9.61, 20.529], [0.738, 0.856, 23.75], [3.764, 0.347, 17.15], [7.637, 9.606, 19.308], [5.671, 7.647, 16.036], [2.514, 6.034, 21.044], [1.777, 2.603, 22.901], [0.737, 7.85, 23.748], [10.024, 9.569, 18.025], [1.466, 9.646, 19.126], [4.798, 5.855, 17.528], [9.769, 2.668, 17.936], [2.511, 2.581, 21.017], [7.016, 0.746, 13.557], [4.052, 0.221, 13.658], [1.057, 6.036, 14.533], [1.87, 6.433, 17.276], [7.624, 9.764, 14.843], [9.448, 9.835, 15.97], [7.481, 2.632, 14.603], [5.225, 1.886, 13.466], [2.842, 1.131, 15.28], [10.438, 6.268, 16.221], [5.167, 6.696, 14.17], [6.363, 3.754, 10.273], [6.319, 5.335, 15.154], [0.847, 1.591, 13.762], [4.208, 3.559, 15.758], [8.757, 2.626, 16.142], [2.994, 0.784, 19.115], [1.623, 4.672, 13.244], [8.032, 7.91, 17.043]]}, "run_times": ["melt and quench of 2 cells with the learned potential PET-MAD, 64 runs (163 atoms): 2,043 to 5,865 s each on 4 vCPUs (AMD EPYC, Intel Xeon).", "r²SCAN relaxation, 128 runs (163 atoms): 87 to 713 s each on 16 vCPUs (AMD EPYC, Intel Xeon).", "HSE06 single point, 4 runs (163 atoms): 634 to 851 s each on 16 vCPUs (AMD EPYC, Intel Xeon)."]}